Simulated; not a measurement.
{"series": "A film of polar (Pca2₁) HfO₂, at the polar bulk's lattice, between Ru(0001) electrodes", "what_changes": "the film's orientation", "about": "These values are gathered from the members' own records, and the series may have further members that aren't given here. A pair of members is compared in the methods that have both. The methods disagree on it if two put it in opposite orders, each by more than any stated margin, and it's otherwise too close to tell if one is within that margin. Signs are counted likewise. A percentage is null where the mean size is within the margin. Agreement between methods doesn't show that they're right.", "quantities": [{"quantity": "the electron barrier at the top electrode, with the polarisation pointing towards it, with HSE06's band edges, in eV", "methods_and_checks": ["Each is a shorted, periodic stack at 0 K, relaxed in r²SCAN+rVV10 in VASP from one domain, with interfaces that the learned potential PET-MAD proposed. The other methods are single points on that structure. The electrodes are strained onto the film, by amounts and in cells that can differ between members. An alloy is one ordered arrangement. A stack with an electrode of pure Fe, Co or Ni has collinear spin, and any other has no spin, even if it's magnetic. A barrier is the distance from the Fermi level to the film's band edge, extrapolated to its outermost cations along the straight line of the electrostatic potential at its middle's atoms, whose slope is the field. In a polar (001) fluorite that line is fitted with a tail from each face, which falls to 31% a plane, so its field is the one that the middle would have without the faces' distortions. The values with HSE06's edges are r²SCAN+rVV10's, moved by HSE06's shift of the edge in the film's bulk, so for one bulk their changes are r²SCAN+rVV10's own. These ideal interfaces miss our marks against measured ones, which are rough, oxidised and full of defects. Our 52 barriers with HSE06's edges are a mean of 0.6 eV (28%) off, counting three that we couldn't calculate as wholly wrong, and their changes between electrodes 0.47 eV (94%), with 71% of signs right. In GaN the Fermi level always came out too near the valence band, by up to 1.2 eV. In our own tests, HSE06 in the whole stack differed from its edges alone by a mean of 0.15 eV, and by up to 0.7 (25%). An electrode twice as thick moved two stacks' barriers by up to 0.07 eV (3%), and Quantum ESPRESSO matched VASP's PBEsol barriers to a mean of 0.01 eV (under 1%). Faces of nearly the same energy can have very different barriers, and the search can miss a lower one. Between HfO₂, Hf₀.₅Zr₀.₅O₂ and ZrO₂ on one electrode, beyond the usual shift between those films, 30% of the barriers differed by over 0.25 eV (14% of their mean), and the worst by 2.5 eV, which can reverse the change on switching. So such a difference may come from the face that was found, and not from the film or electrode."], "members": [{"member": "(001), 8 cation planes thick", "note": "Its cell has 79 Å², with an electrode strained by up to 6%.", "HSE06's edges on r²SCAN+rVV10's line-up": 3.3}, {"member": "(111), 6 cation planes thick", "note": "Its cell has 45 Å², with an electrode strained by up to 2%.", "HSE06's edges on r²SCAN+rVV10's line-up": 2.75}]}, {"quantity": "the electron barrier at the top electrode, with the polarisation pointing towards it, in eV", "methods_and_checks": ["Each is a shorted, periodic stack at 0 K, relaxed in r²SCAN+rVV10 in VASP from one domain, with interfaces that the learned potential PET-MAD proposed. The other methods are single points on that structure. The electrodes are strained onto the film, by amounts and in cells that can differ between members. An alloy is one ordered arrangement. A stack with an electrode of pure Fe, Co or Ni has collinear spin, and any other has no spin, even if it's magnetic. A barrier is the distance from the Fermi level to the film's band edge, extrapolated to its outermost cations along the straight line of the electrostatic potential at its middle's atoms, whose slope is the field. In a polar (001) fluorite that line is fitted with a tail from each face, which falls to 31% a plane, so its field is the one that the middle would have without the faces' distortions. These ideal interfaces miss our marks against measured ones, which are rough, oxidised and full of defects. Our 52 barriers with HSE06's edges are a mean of 0.6 eV (28%) off, counting three that we couldn't calculate as wholly wrong, and their changes between electrodes 0.47 eV (94%), with 71% of signs right. In GaN the Fermi level always came out too near the valence band, by up to 1.2 eV. In our own tests, HSE06 in the whole stack differed from its edges alone by a mean of 0.15 eV, and by up to 0.7 (25%). An electrode twice as thick moved two stacks' barriers by up to 0.07 eV (3%), and Quantum ESPRESSO matched VASP's PBEsol barriers to a mean of 0.01 eV (under 1%). Faces of nearly the same energy can have very different barriers, and the search can miss a lower one. Between HfO₂, Hf₀.₅Zr₀.₅O₂ and ZrO₂ on one electrode, beyond the usual shift between those films, 30% of the barriers differed by over 0.25 eV (14% of their mean), and the worst by 2.5 eV, which can reverse the change on switching. So such a difference may come from the face that was found, and not from the film or electrode."], "members": [{"member": "(001), 8 cation planes thick", "note": "Its cell has 79 Å², with an electrode strained by up to 6%.", "r²SCAN+rVV10": 2.88, "PBEsol": 2.55, "LDA": 2.45, "RPBE": 2.68, "TASK": 3.43}, {"member": "(111), 6 cation planes thick", "note": "Its cell has 45 Å², with an electrode strained by up to 2%.", "r²SCAN+rVV10": 2.32, "PBEsol": 2.0, "LDA": 1.93, "RPBE": 2.14, "TASK": 2.84}], "agreement": {"margin": 0.05, "all methods": {"on_each_member's_sign": {"agree": 2, "disagree": 0}, "on_each_pair's_order": {"agree": 1, "disagree": 0}}, "PBEsol against r²SCAN+rVV10": {"on_each_member's_sign": {"agree": 2, "disagree": 0}, "on_each_pair's_order": {"agree": 1, "disagree": 0}, "mean_difference": -0.325, "mean_absolute_difference_as_percent_of_the_mean_size": 12.5, "mean_absolute_difference_in_changes_between_members_as_percent_of_their_mean_size": 1.8}, "LDA against r²SCAN+rVV10": {"on_each_member's_sign": {"agree": 2, "disagree": 0}, "on_each_pair's_order": {"agree": 1, "disagree": 0}, "mean_difference": -0.41, "mean_absolute_difference_as_percent_of_the_mean_size": 15.8, "mean_absolute_difference_in_changes_between_members_as_percent_of_their_mean_size": 7.1}, "RPBE against r²SCAN+rVV10": {"on_each_member's_sign": {"agree": 2, "disagree": 0}, "on_each_pair's_order": {"agree": 1, "disagree": 0}, "mean_difference": -0.19, "mean_absolute_difference_as_percent_of_the_mean_size": 7.3, "mean_absolute_difference_in_changes_between_members_as_percent_of_their_mean_size": 3.6}, "TASK against r²SCAN+rVV10": {"on_each_member's_sign": {"agree": 2, "disagree": 0}, "on_each_pair's_order": {"agree": 1, "disagree": 0}, "mean_difference": 0.535, "mean_absolute_difference_as_percent_of_the_mean_size": 20.6, "mean_absolute_difference_in_changes_between_members_as_percent_of_their_mean_size": 5.4}}}, {"quantity": "the electron barrier at the top electrode, with the polarisation pointing away from it, with HSE06's band edges, in eV", "methods_and_checks": ["Each is a shorted, periodic stack at 0 K, relaxed in r²SCAN+rVV10 in VASP from one domain, with interfaces that the learned potential PET-MAD proposed. The other methods are single points on that structure. The electrodes are strained onto the film, by amounts and in cells that can differ between members. An alloy is one ordered arrangement. A stack with an electrode of pure Fe, Co or Ni has collinear spin, and any other has no spin, even if it's magnetic. A barrier is the distance from the Fermi level to the film's band edge, extrapolated to its outermost cations along the straight line of the electrostatic potential at its middle's atoms, whose slope is the field. In a polar (001) fluorite that line is fitted with a tail from each face, which falls to 31% a plane, so its field is the one that the middle would have without the faces' distortions. The values with HSE06's edges are r²SCAN+rVV10's, moved by HSE06's shift of the edge in the film's bulk, so for one bulk their changes are r²SCAN+rVV10's own. These ideal interfaces miss our marks against measured ones, which are rough, oxidised and full of defects. Our 52 barriers with HSE06's edges are a mean of 0.6 eV (28%) off, counting three that we couldn't calculate as wholly wrong, and their changes between electrodes 0.47 eV (94%), with 71% of signs right. In GaN the Fermi level always came out too near the valence band, by up to 1.2 eV. In our own tests, HSE06 in the whole stack differed from its edges alone by a mean of 0.15 eV, and by up to 0.7 (25%). An electrode twice as thick moved two stacks' barriers by up to 0.07 eV (3%), and Quantum ESPRESSO matched VASP's PBEsol barriers to a mean of 0.01 eV (under 1%). Faces of nearly the same energy can have very different barriers, and the search can miss a lower one. Between HfO₂, Hf₀.₅Zr₀.₅O₂ and ZrO₂ on one electrode, beyond the usual shift between those films, 30% of the barriers differed by over 0.25 eV (14% of their mean), and the worst by 2.5 eV, which can reverse the change on switching. So such a difference may come from the face that was found, and not from the film or electrode."], "members": [{"member": "(001), 8 cation planes thick", "note": "Its cell has 79 Å², with an electrode strained by up to 6%.", "HSE06's edges on r²SCAN+rVV10's line-up": 2.81}, {"member": "(111), 6 cation planes thick", "note": "Its cell has 45 Å², with an electrode strained by up to 2%.", "HSE06's edges on r²SCAN+rVV10's line-up": 2.54}]}, {"quantity": "the electron barrier at the top electrode, with the polarisation pointing away from it, in eV", "methods_and_checks": ["Each is a shorted, periodic stack at 0 K, relaxed in r²SCAN+rVV10 in VASP from one domain, with interfaces that the learned potential PET-MAD proposed. The other methods are single points on that structure. The electrodes are strained onto the film, by amounts and in cells that can differ between members. An alloy is one ordered arrangement. A stack with an electrode of pure Fe, Co or Ni has collinear spin, and any other has no spin, even if it's magnetic. A barrier is the distance from the Fermi level to the film's band edge, extrapolated to its outermost cations along the straight line of the electrostatic potential at its middle's atoms, whose slope is the field. In a polar (001) fluorite that line is fitted with a tail from each face, which falls to 31% a plane, so its field is the one that the middle would have without the faces' distortions. These ideal interfaces miss our marks against measured ones, which are rough, oxidised and full of defects. Our 52 barriers with HSE06's edges are a mean of 0.6 eV (28%) off, counting three that we couldn't calculate as wholly wrong, and their changes between electrodes 0.47 eV (94%), with 71% of signs right. In GaN the Fermi level always came out too near the valence band, by up to 1.2 eV. In our own tests, HSE06 in the whole stack differed from its edges alone by a mean of 0.15 eV, and by up to 0.7 (25%). An electrode twice as thick moved two stacks' barriers by up to 0.07 eV (3%), and Quantum ESPRESSO matched VASP's PBEsol barriers to a mean of 0.01 eV (under 1%). Faces of nearly the same energy can have very different barriers, and the search can miss a lower one. Between HfO₂, Hf₀.₅Zr₀.₅O₂ and ZrO₂ on one electrode, beyond the usual shift between those films, 30% of the barriers differed by over 0.25 eV (14% of their mean), and the worst by 2.5 eV, which can reverse the change on switching. So such a difference may come from the face that was found, and not from the film or electrode."], "members": [{"member": "(001), 8 cation planes thick", "note": "Its cell has 79 Å², with an electrode strained by up to 6%.", "r²SCAN+rVV10": 2.38, "PBEsol": 2.08, "LDA": 1.99, "RPBE": 2.21, "TASK": 2.87}, {"member": "(111), 6 cation planes thick", "note": "Its cell has 45 Å², with an electrode strained by up to 2%.", "r²SCAN+rVV10": 2.12, "PBEsol": 1.82, "LDA": 1.75, "RPBE": 1.96, "TASK": 2.61}], "agreement": {"margin": 0.05, "all methods": {"on_each_member's_sign": {"agree": 2, "disagree": 0}, "on_each_pair's_order": {"agree": 1, "disagree": 0}}, "PBEsol against r²SCAN+rVV10": {"on_each_member's_sign": {"agree": 2, "disagree": 0}, "on_each_pair's_order": {"agree": 1, "disagree": 0}, "mean_difference": -0.3, "mean_absolute_difference_as_percent_of_the_mean_size": 13.3, "mean_absolute_difference_in_changes_between_members_as_percent_of_their_mean_size": 0.0}, "LDA against r²SCAN+rVV10": {"on_each_member's_sign": {"agree": 2, "disagree": 0}, "on_each_pair's_order": {"agree": 1, "disagree": 0}, "mean_difference": -0.38, "mean_absolute_difference_as_percent_of_the_mean_size": 16.9, "mean_absolute_difference_in_changes_between_members_as_percent_of_their_mean_size": 7.7}, "RPBE against r²SCAN+rVV10": {"on_each_member's_sign": {"agree": 2, "disagree": 0}, "on_each_pair's_order": {"agree": 1, "disagree": 0}, "mean_difference": -0.165, "mean_absolute_difference_as_percent_of_the_mean_size": 7.3, "mean_absolute_difference_in_changes_between_members_as_percent_of_their_mean_size": 3.8}, "TASK against r²SCAN+rVV10": {"on_each_member's_sign": {"agree": 2, "disagree": 0}, "on_each_pair's_order": {"agree": 1, "disagree": 0}, "mean_difference": 0.49, "mean_absolute_difference_as_percent_of_the_mean_size": 21.8, "mean_absolute_difference_in_changes_between_members_as_percent_of_their_mean_size": 0.0}}}, {"quantity": "the upward polarisation in the film's middle, as a share of the bulk's at the same strain, after relaxing from the upward state", "methods_and_checks": ["Each is a shorted, periodic stack at 0 K, relaxed in r²SCAN+rVV10 in VASP from one domain, with interfaces that the learned potential PET-MAD proposed. The other methods are single points on that structure. The electrodes are strained onto the film, by amounts and in cells that can differ between members. An alloy is one ordered arrangement. A stack with an electrode of pure Fe, Co or Ni has collinear spin, and any other has no spin, even if it's magnetic. The barriers' changes on switching also miss our mark. Eight are a mean of 0.7 eV (130%) from measured ones, which is worse than guessing no change. SrRuO₃'s screening length on BaTiO₃ is 2.1 and 3.4 times two measured ones. An electrode twice as thick moved two stacks' changes by 0.05 eV (14 and 10%). Faces of nearly the same energy can have very different barriers, and the search can miss a lower one. Between HfO₂, Hf₀.₅Zr₀.₅O₂ and ZrO₂ on one electrode, beyond the usual shift between those films, 30% of the barriers differed by over 0.25 eV (14% of their mean), and the worst by 2.5 eV, which can reverse the change on switching. So such a difference may come from the face that was found, and not from the film or electrode."], "members": [{"member": "(001), 8 cation planes thick", "note": "Its cell has 79 Å², with an electrode strained by up to 6%.", "r²SCAN+rVV10": 1.07}, {"member": "(111), 6 cation planes thick", "note": "Its cell has 45 Å², with an electrode strained by up to 2%.", "r²SCAN+rVV10": 1.08}]}, {"quantity": "the top electrode's electron barrier with the polarisation pointing away from it, less that with it pointing towards it, in eV", "methods_and_checks": ["Each is a shorted, periodic stack at 0 K, relaxed in r²SCAN+rVV10 in VASP from one domain, with interfaces that the learned potential PET-MAD proposed. The other methods are single points on that structure. The electrodes are strained onto the film, by amounts and in cells that can differ between members. An alloy is one ordered arrangement. A stack with an electrode of pure Fe, Co or Ni has collinear spin, and any other has no spin, even if it's magnetic. A barrier is the distance from the Fermi level to the film's band edge, extrapolated to its outermost cations along the straight line of the electrostatic potential at its middle's atoms, whose slope is the field. In a polar (001) fluorite that line is fitted with a tail from each face, which falls to 31% a plane, so its field is the one that the middle would have without the faces' distortions. A cubic electrode on a perovskite starts from one registry in both polarities, and otherwise each polarity has its own lowest interfaces. A change in their bonding can outweigh the imperfect screening, and reverse the sign. The barriers' changes on switching also miss our mark. Eight are a mean of 0.7 eV (130%) from measured ones, which is worse than guessing no change. SrRuO₃'s screening length on BaTiO₃ is 2.1 and 3.4 times two measured ones. An electrode twice as thick moved two stacks' changes by 0.05 eV (14 and 10%). Faces of nearly the same energy can have very different barriers, and the search can miss a lower one. Between HfO₂, Hf₀.₅Zr₀.₅O₂ and ZrO₂ on one electrode, beyond the usual shift between those films, 30% of the barriers differed by over 0.25 eV (14% of their mean), and the worst by 2.5 eV, which can reverse the change on switching. So such a difference may come from the face that was found, and not from the film or electrode."], "members": [{"member": "(001), 8 cation planes thick", "note": "Its cell has 79 Å², with an electrode strained by up to 6%.", "r²SCAN+rVV10": -0.5, "PBEsol": -0.46, "LDA": -0.46, "RPBE": -0.47, "TASK": -0.56}, {"member": "(111), 6 cation planes thick", "note": "Its cell has 45 Å², with an electrode strained by up to 2%.", "r²SCAN+rVV10": -0.21, "PBEsol": -0.18, "LDA": -0.18, "RPBE": -0.19, "TASK": -0.22}], "agreement": {"margin": 0.05, "all methods": {"on_each_member's_sign": {"agree": 2, "disagree": 0}, "on_each_pair's_order": {"agree": 1, "disagree": 0}}, "PBEsol against r²SCAN+rVV10": {"on_each_member's_sign": {"agree": 2, "disagree": 0}, "on_each_pair's_order": {"agree": 1, "disagree": 0}, "mean_difference": 0.035, "mean_absolute_difference_as_percent_of_the_mean_size": 9.9, "mean_absolute_difference_in_changes_between_members_as_percent_of_their_mean_size": 3.4}, "LDA against r²SCAN+rVV10": {"on_each_member's_sign": {"agree": 2, "disagree": 0}, "on_each_pair's_order": {"agree": 1, "disagree": 0}, "mean_difference": 0.035, "mean_absolute_difference_as_percent_of_the_mean_size": 9.9, "mean_absolute_difference_in_changes_between_members_as_percent_of_their_mean_size": 3.4}, "RPBE against r²SCAN+rVV10": {"on_each_member's_sign": {"agree": 2, "disagree": 0}, "on_each_pair's_order": {"agree": 1, "disagree": 0}, "mean_difference": 0.025, "mean_absolute_difference_as_percent_of_the_mean_size": 7.0, "mean_absolute_difference_in_changes_between_members_as_percent_of_their_mean_size": 3.4}, "TASK against r²SCAN+rVV10": {"on_each_member's_sign": {"agree": 2, "disagree": 0}, "on_each_pair's_order": {"agree": 1, "disagree": 0}, "mean_difference": -0.035, "mean_absolute_difference_as_percent_of_the_mean_size": 9.9, "mean_absolute_difference_in_changes_between_members_as_percent_of_their_mean_size": 17.2}}}, {"quantity": "the top electrode's effective screening length, in Å", "methods_and_checks": ["Each is a shorted, periodic stack at 0 K, relaxed in r²SCAN+rVV10 in VASP from one domain, with interfaces that the learned potential PET-MAD proposed. The other methods are single points on that structure. The electrodes are strained onto the film, by amounts and in cells that can differ between members. An alloy is one ordered arrangement. A stack with an electrode of pure Fe, Co or Ni has collinear spin, and any other has no spin, even if it's magnetic. A barrier is the distance from the Fermi level to the film's band edge, extrapolated to its outermost cations along the straight line of the electrostatic potential at its middle's atoms, whose slope is the field. In a polar (001) fluorite that line is fitted with a tail from each face, which falls to 31% a plane, so its field is the one that the middle would have without the faces' distortions. The effective screening length is ε₀ times the barrier's change on switching, over the displacement field's. A cubic electrode on a perovskite starts from one registry in both polarities, and otherwise each polarity has its own lowest interfaces. A change in their bonding can outweigh the imperfect screening, and reverse the sign. The barriers' changes on switching also miss our mark. Eight are a mean of 0.7 eV (130%) from measured ones, which is worse than guessing no change. SrRuO₃'s screening length on BaTiO₃ is 2.1 and 3.4 times two measured ones. An electrode twice as thick moved two stacks' changes by 0.05 eV (14 and 10%). Faces of nearly the same energy can have very different barriers, and the search can miss a lower one. Between HfO₂, Hf₀.₅Zr₀.₅O₂ and ZrO₂ on one electrode, beyond the usual shift between those films, 30% of the barriers differed by over 0.25 eV (14% of their mean), and the worst by 2.5 eV, which can reverse the change on switching. So such a difference may come from the face that was found, and not from the film or electrode."], "members": [{"member": "(001), 8 cation planes thick", "note": "Its cell has 79 Å², with an electrode strained by up to 6%.", "r²SCAN+rVV10": -0.037}, {"member": "(111), 6 cation planes thick", "note": "Its cell has 45 Å², with an electrode strained by up to 2%.", "r²SCAN+rVV10": -0.026}]}, {"quantity": "the field along the polarisation, in MV/cm", "methods_and_checks": ["Each is a shorted, periodic stack at 0 K, relaxed in r²SCAN+rVV10 in VASP from one domain, with interfaces that the learned potential PET-MAD proposed. The other methods are single points on that structure. The electrodes are strained onto the film, by amounts and in cells that can differ between members. An alloy is one ordered arrangement. A stack with an electrode of pure Fe, Co or Ni has collinear spin, and any other has no spin, even if it's magnetic. A barrier is the distance from the Fermi level to the film's band edge, extrapolated to its outermost cations along the straight line of the electrostatic potential at its middle's atoms, whose slope is the field. In a polar (001) fluorite that line is fitted with a tail from each face, which falls to 31% a plane, so its field is the one that the middle would have without the faces' distortions. A cubic electrode on a perovskite starts from one registry in both polarities, and otherwise each polarity has its own lowest interfaces. A change in their bonding can outweigh the imperfect screening, and reverse the sign. The barriers' changes on switching also miss our mark. Eight are a mean of 0.7 eV (130%) from measured ones, which is worse than guessing no change. SrRuO₃'s screening length on BaTiO₃ is 2.1 and 3.4 times two measured ones. An electrode twice as thick moved two stacks' changes by 0.05 eV (14 and 10%). Faces of nearly the same energy can have very different barriers, and the search can miss a lower one. Between HfO₂, Hf₀.₅Zr₀.₅O₂ and ZrO₂ on one electrode, beyond the usual shift between those films, 30% of the barriers differed by over 0.25 eV (14% of their mean), and the worst by 2.5 eV, which can reverse the change on switching. So such a difference may come from the face that was found, and not from the film or electrode."], "members": [{"member": "(001), 8 cation planes thick", "note": "Its cell has 79 Å², with an electrode strained by up to 6%.", "r²SCAN+rVV10": 2.84, "PBEsol": 2.66, "LDA": 2.62, "RPBE": 2.72, "TASK": 3.18}, {"member": "(111), 6 cation planes thick", "note": "Its cell has 45 Å², with an electrode strained by up to 2%.", "r²SCAN+rVV10": 1.41, "PBEsol": 1.23, "LDA": 1.22, "RPBE": 1.27, "TASK": 1.53}], "agreement": {"margin": 0.3, "all methods": {"on_each_member's_sign": {"agree": 2, "disagree": 0}, "on_each_pair's_order": {"agree": 1, "disagree": 0}}, "PBEsol against r²SCAN+rVV10": {"on_each_member's_sign": {"agree": 2, "disagree": 0}, "on_each_pair's_order": {"agree": 1, "disagree": 0}, "mean_difference": -0.18, "mean_absolute_difference_as_percent_of_the_mean_size": 8.5, "mean_absolute_difference_in_changes_between_members_as_percent_of_their_mean_size": 0.0}, "LDA against r²SCAN+rVV10": {"on_each_member's_sign": {"agree": 2, "disagree": 0}, "on_each_pair's_order": {"agree": 1, "disagree": 0}, "mean_difference": -0.205, "mean_absolute_difference_as_percent_of_the_mean_size": 9.6, "mean_absolute_difference_in_changes_between_members_as_percent_of_their_mean_size": 2.1}, "RPBE against r²SCAN+rVV10": {"on_each_member's_sign": {"agree": 2, "disagree": 0}, "on_each_pair's_order": {"agree": 1, "disagree": 0}, "mean_difference": -0.13, "mean_absolute_difference_as_percent_of_the_mean_size": 6.1, "mean_absolute_difference_in_changes_between_members_as_percent_of_their_mean_size": 1.4}, "TASK against r²SCAN+rVV10": {"on_each_member's_sign": {"agree": 2, "disagree": 0}, "on_each_pair's_order": {"agree": 1, "disagree": 0}, "mean_difference": 0.23, "mean_absolute_difference_as_percent_of_the_mean_size": 10.8, "mean_absolute_difference_in_changes_between_members_as_percent_of_their_mean_size": 15.4}}}]}